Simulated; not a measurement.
{"formula": "Sr3In", "space_group": "Immm", "property": "a calculation that gave no result", "of": {"calculation": "magnetocrystalline anisotropy", "settings": {"functional": "r2SCAN", "self-consistent": false}}, "method": {"name": "magnetocrystalline anisotropy, for the crystal as relaxed in r²SCAN", "program": "dft"}, "caution": "The crystal's structure or ground state is in some doubt; see the notes after the results.", "structure": {"cell": {"a": 4.282, "b": 6.164, "c": 13.224}, "sites": [["Sr", "2a", 0, 0, 0], ["Sr", "4j", 0.5, 0, 0.299], ["In", "2c", 0.5, 0.5, 0]], "relaxed_in": "r²SCAN", "starting_structure": "a calculated one from the Alexandria database"}, "ground_state": {"method": "r²SCAN", "program": "dft", "energy_above_hull_meV_per_atom": 93, "magnetic_order": "ferromagnetic", "kind_of_order_is_decided_in_this_method": false}, "notes_on_the_results": {"notes": ["The anisotropy is not settled, since the spins' response to spin–orbit coupling could not be solved.", "The remaining notes are on the crystal's structure and ground state.", "DFT often gives a metal weak moments that the real one lacks, so this one's may not be real."]}, "run_times": {"this_calculation": ["r²SCAN single point with force-theorem magnetic anisotropy, stopped by an error (4 atoms, 243 k-points, spin-polarised): 21 s on 16 vCPUs (Intel Xeon)."]}}